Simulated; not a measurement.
{"formula": "Co4Ni8Pt", "space_group": "C2/m", "property": "plasma frequency and Fermi velocity", "method": {"name": "r²SCAN", "program": "The DFT code and BoltzTraP2 26.3.1", "known_error": "In our tests on 28 metals, its plasma frequencies missed the measured ones by 13% in the median and were mostly too high, most of all in the magnets Fe and FeSn, at 1.7 and 2.6 times the measured."}, "notes": ["BoltzTraP2 interpolated the bands from 8588 irreducible k-points. The sums over the Fermi surface are at 300 K, without spin–orbit coupling. The plasma frequency is Drude's, unscreened. All electrons are taken to have one mean free path λ, which isn't calculated. Correlations that make electrons heavier are left out.", "These are the figures of the magnetic order that is given, and can change much with that order.", "The remaining notes are on the crystal's structure and ground state.", "r²SCAN puts the magnetic metals Cr, Fe and Co too low in energy beside many of their compounds, so one that has been made can seem unstable, most of all where that element is among its competing phases.", "r²SCAN can give a metal moments that are too large, or that the real one lacks, and can choose the wrong order."], "values": {"plasma_frequency_eV": 5.24, "rms_fermi_velocity_1e5_m_per_s": 3.47, "resistivity_times_mean_free_path_1e-16_ohm_m2": 9.77, "lowest_plasma_frequency_eV": 5.02, "highest_plasma_frequency_eV": 5.51, "resistivity_times_mean_free_path_along_best_axis_1e-16_ohm_m2": 9.06, "resistivity_times_mean_free_path_along_worst_axis_1e-16_ohm_m2": 11.3, "spin_polarisation_of_current_percent": 72}, "structure": {"cell": {"a": 7.892, "b": 3.502, "c": 10.391, "beta": 93.87}, "sites": [["Co", "4i", 0.1549, 0, 0.5368], ["Co", "4i", 0.3821, 0, 0.8376], ["Ni", "4i", 0.0791, 0, 0.7621], ["Ni", "4i", 0.2301, 0, 0.3133], ["Ni", "4i", 0.3056, 0, 0.0862], ["Ni", "4i", 0.4614, 0, 0.6136], ["Pt", "2a", 0, 0, 0]], "relaxed_in": "r²SCAN", "starting_structure": "a calculated one from the Alexandria database"}, "ground_state": {"method": "r²SCAN", "program": "dft", "energy_above_hull_meV_per_atom": 34, "magnetic_order": "ferromagnetic"}, "notes_on_the_results": {"notes": ["The plasma frequency is 5.51 eV at 6° from a, 5.18 along b and 5.02 at 6° from the normal to the ab plane, with a root mean square of 5.24.", "The resistivity times λ is 9.06 × 10⁻¹⁶ Ω m² at 2° from a, 9.23 along b and 11.3 at 2° from the normal to the ab plane, with a harmonic mean of 9.77.", "The mean plasma frequency is 4.85 eV for the majority spin and 1.98 eV for the minority spin, which add in squares. In these sums the two spins have 0.13 and 0.83 states per eV and atom, with root-mean-square velocities of 8.69 and 1.41 × 10⁵ m/s. With one relaxation time, the current's spin polarisation is 72%, in favour of the majority spin."]}, "run_times": {"this_property": ["r²SCAN single point with band energies, 55 runs (13 atoms, 784 k-points, spin-polarised): from 48 s (bands at 284 k-points) to 3.0 min (bands at 296 k-points) on 16 vCPUs, summing to 96 min.", "BoltzTraP2, band interpolation and Boltzmann transport, 4 runs (13 atoms): from 36 s (22 bands, 148 irreducible k-points) to 1.7 min (24 bands, 3,120 irreducible k-points) on 4 vCPUs (AMD EPYC), summing to 3.6 min.", "BoltzTraP2, band interpolation and Boltzmann transport (13 atoms, 24 bands, 8,588 irreducible k-points): 4.8 min on 32 vCPUs (AMD EPYC).", "Together these used 28 vCPU-hours."]}}